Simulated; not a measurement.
{"formula": "CoSCl", "space_group": "C2/m", "property": "effective masses", "method": {"name": "r²SCAN+rVV10 without spin–orbit coupling or phonons, as the bare bands' conductivity masses, averaged over each edge's carriers at 300 K", "program": "The DFT code and BoltzTraP2 26.3.1"}, "notes": ["The layers lie in the bc plane.", "A carrier's mass is the harmonic mean over directions.", "The distance to the next band is the least at one k-point, among the states within 0.1 eV of the edge.", "Coordinates of k are in the reciprocal axes of the conventional cell."], "caution": "Some of these results are doubtful; see the notes after them.", "values": {"electron_mass_mₑ": 0.85, "electron_masses_by_direction_mₑ": {"at 5° from c": 0.47, "along b": 1.0, "at 5° from the normal to the bc plane": 2.4}, "electron_mass_within_layers_mₑ": 0.65, "electron_density_of_states_mass_mₑ": 1.4, "effective_density_of_conduction_states_at_300_K_per_cm3": 4e+19, "conduction_bottom_at": "zone-boundary point k = (1, 0, −0.5)", "distance_to_the_next_conduction_band_eV": 0.34, "hole_mass_mₑ": 3.1, "hole_masses_by_direction_mₑ": {"at 17° from a": 2.1, "along b": 3.6, "at 17° from the normal to the ab plane": 4.7}, "hole_mass_within_layers_mₑ": 3.3, "hole_density_of_states_mass_mₑ": 5.7, "effective_density_of_valence_states_at_300_K_per_cm3": 3.4e+20, "valence_top_at": "near k = (1.02, 0, −0.36)", "distance_to_the_next_valence_band_eV": 0.13}, "structure": {"cell": {"a": 12.412, "b": 3.235, "c": 5.839, "beta": 116.35}, "sites": [["Co", "4i", 0.2484, 0, 0.2387], ["S", "4i", 0.3525, 0, 0.0199], ["Cl", "4i", 0.1323, 0, 0.4652]], "relaxed_in": "r²SCAN+rVV10", "starting_structure": "a calculated one from the Open Quantum Materials Database"}, "ground_state": {"method": "r²SCAN+rVV10", "program": "dft", "energy_above_hull_meV_per_atom": 71, "magnetic_order": "none"}, "notes_on_the_results": {"notes": ["HSE06 puts the valence top near k = (0.2, 0.11, −0.2), so the holes' masses may differ from these.", "The gap of these bands, 1.09 eV, is well under HSE06's with spin–orbit coupling, 2.43, but HSE06 can overstate the gaps of such compounds, so either may be the nearer.", "The remaining notes are on the crystal's structure and ground state.", "At its size, the gap in r²SCAN+rVV10 is typically 20 to 40% too narrow, by our tests, and can be under half the real one."], "on_the_method": {"known_error": "We have no test on bands as narrow as its holes', whose masses depend strongly on the functional, and whose real carriers often hop as small polarons."}}, "run_times": {"this_property": ["r²SCAN+rVV10 single point with band energies, 2 runs (6 atoms, 80 k-points): 6 s (bands at 1 k-point) and 14 s (bands at 146 k-points) on 4 vCPUs (Intel Xeon).", "r²SCAN+rVV10 single point with band energies, 4 runs (6 atoms, 80 k-points): from 7 s (bands at 260 k-points) to 11 s (bands at 320 k-points) on 16 vCPUs (Intel Xeon), summing to 38 s.", "BoltzTraP2, band interpolation and Boltzmann transport (6 atoms, 5 bands, 656 irreducible k-points): 10 s on 4 vCPUs (AMD EPYC).", "Together these used 12 vCPU-minutes."]}}